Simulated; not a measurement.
{"film": "CoSi2", "face": "CoSi₂(111)", "precursor": "Co(Me-amd)2", "co_reactants": ["SiH3Cl"], "abbreviations": {"HMe-amd": "N,N'-dimethylacetamidine, C4H10N2", "Me-amd": "N,N'-dimethylacetamidinate, C4H9N2"}, "about": "A calculated cycle of thermal atomic layer deposition (ALD), in growth on one face of the film itself, so it says nothing of nucleation on another material. Its values are calculated, and use a measurement only where they say so. The precursor and the process may never have been tried, and volatility wasn't calculated. * marks an adsorbed species, (g) a gas and (s) a solid. Formulas show which atoms are joined, and no multiple bonds.", "caveat": "In rev-vdW-DF2's tests of this slab with Cl, CO and an adatom, a finer k-mesh than the energies' moved an energy of adsorption by up to 0.02 eV (1.6%), a wider cell (where the site was the same) by 0.01 eV (1.2%), and more held layers by 0.09 eV (7.5%), where the percentages are of those energies' mean size.", "series": ["Thermal ALD on CoSi₂(111) with SiH3Cl, in which the metal's precursor changes", "Thermal ALD on CoSi₂(111) from Co(Me-amd)2, in which the co-reactant changes", "Thermal ALD from Co(Me-amd)2 and SiH3Cl, in which the film or its face changes"], "conditions": "Co(Me-amd)2 at 10 Pa for 2 s, then SiH3Cl at 100 Pa for 10 s, each followed by 5 s in vacuum.", "method": {"slab": "The slab was cut from the crystal at rev-vdW-DF2's lattice (a = 5.349 Å), and is 10.7 Å thick, with its lowest 50% of atoms held and Si outermost. In rev-vdW-DF2 it had the lowest surface energy of 18 endings of 9 low-index faces that aren't polar, each in its smallest cell, at chemical potentials midway between those of the film's equilibria with its two neighbouring solids.", "dft": "Plane-wave PAW DFT in our DFT code. Each adsorbed fragment and each step was calculated alone on a slab about 11 to 14 Å wide. Learned potentials proposed poses and paths, and rev-vdW-DF2 gave the structures and the adsorbates' harmonic vibrations. r²SCAN+rVV10, optB88-vdW and RPBE are single points on those. optB88-vdW is close kin to rev-vdW-DF2, so their agreement shows little. RPBE has no dispersion, and can leave a molecule unbound on those structures, which acts as a false barrier to its landing, so its kinetics means little for bulky precursors.", "network": "The steps were listed by rule: the loss of each ligand, the scissions of small fragments, chosen transfers of H and of ligands, and the ways to volatile products. A step outside that list may be faster. A metal complex or silane that any of our cycles doses is taken only in the pose in which it lands, even where a step makes it on the face. Some have a form that is lower by 0.2 to about 2 eV, so such a step can be far too slow. A larger ligand breaks down only by the one or two routes that a rough search with the learned potential PET-MAD found easiest, and takes H in one order. That choice matters: for one Ru precursor, adding other cycles' carbon fragments cut the growth 7 to 600 times, and the precursor's own deposition thousands of times.", "rates": "Harmonic transition-state theory, on the adsorbates' own modes less a saddle's lowest, with those under 50 cm⁻¹ raised to that, and ideal gases with their full entropy. There's no tunnelling, and equivalent paths count once. Diffusion and a molecule's landing in its adsorbed state are assumed to have no barrier. An atom joins or leaves a solid, with no barrier, as a bare adatom. On a flat face a lone one usually lies well above the solid, so the last ligand may leave more easily at a real step or island. A metal atom can also do so with one of the face's O, as at a kink, and in a further run with one halogen. Either can give etching, which may or may not be real. Where DFT's layers of a compound film's own elements, or of Al or Zn, gather into islands, atoms also pass straight between those and the solids, which can speed etching as well as growth, though a step's values are a lone adatom's. Other atoms first have to leave theirs.", "simulation": "Our own mean-field rate equations, with 15 sites a nm² and nothing fitted to measurements, ran from the clean face for up to 100 cycles. Residues can go on building up for thousands, so even a growth that isn't marked as still changing may later fall, or stop. By-products never return, one with a metal, Si or B but no C or H leaves no faster than its vapour pressure in that functional allows (where it isn't also a reactant, and the calculated solids and 100 Pa of O2 can make it up; RPBE's is often many powers of ten above the others', and can give false etching), and the face keeps its structure. In a cycle, residues stay on top and block the face, and a solid that their chemical potentials favour is only noted. The precursor was also run by itself, on the steps that all its cycles on this face share, and once more with its metal's carbides, nitrides, oxides and phosphides free to grow and one atomic layer of the film within reach. Any carbon of its own can also become graphite, with no barrier, in a third such run, and in no other. In those three its own O, and its N except on a nitride, are crowded as its other fragments are. No other solid has a surface of its own, so the model can miss the growth of an oxide that ends a real window. The cycles ended sooner only where they repeated exactly, or were very slow to integrate. Any others are marked as still changing if their deposit varied by over 5% plus 0.005 atoms a nm² in the last 30, unless they swing. A swing's mean can depend on the time steps. The metal and each calculated compound of the film's two elements can grow, with no barrier to nucleation or to mixing, though a bare metal atom reaches a compound only through its pure solid, and one atomic layer of the earlier film can react in each cycle, or in the whole of a reactant's run by itself. Many windows rest on that depth. Si or B that nothing takes up stays adsorbed, so its dose limits itself by assumption. Bare foreign adatoms that are under 1e-20 a site name no solid, unless the face also holds islands of them, or bare carbon chains.", "crowding": "A fragment's binding weakens as in DFT's layers of it, or of one with the same two or more atoms other than H, and steeply beyond the densest, which a small cell can make too sharp for a large ligand. Any other, and NH3, is raised by the layer's spreading pressure times its van der Waals footprint, and if it's volatile by at most its binding. Any attraction in DFT's layers is left out, unless single atoms gather into islands. A gas with a calculated vapour pressure counts as volatile above 1e-4 Pa, a sharp switch that can itself start or stop the growth. Only this cycle's own layers lend their curves, so another cycle on this face may crowd the same fragment differently. A molecule that may lie on top of the layer takes almost no room, so one that evaporates slowly can pile up past a layer. A metal complex's saddle is raised as its reactants are, and any other by the mean of its two sides. There are no hydrogen bonds between unlike species, so NH3 and H2O are hindered too much. In 5678 of our rev-vdW-DF2 calculations of a fragment or a saddle in a layer of another, made after this rule was chosen, the mean rise was 0.52 eV, and 0.80 eV by this rule, whose mean error was 0.50 eV (77% of the rises' mean size). 40% of those layers were of O, CO, Cl or F, and 75% on pure metals. A full layer can jam, since a step's products need their whole size in it, which can give a false lack of growth. Growth can be very sensitive to those sizes: making one residue 7% smaller cut one cycle's a hundredfold, and giving fragments that differ only in H their own sizes, in place of one, moved some onsets by over 200 K, in several functionals alike. The model also assumes that H crowds only H, that bare metal atoms crowd only each other, that a co-reactant's own O, N, halogen, Si, B, Al or Zn species crowd only each other (but for O beside a halide or oxide precursor), and that all the rest crowd each other. In DFT's layers those groups do crowd each other. The assumption stands in for a real layer's defects and for reactions on top of it, so the groups' amounts can add up to more than a real face holds. One further run has a single group. Where a layer was calculated in two cells, and its lone fragment binds more strongly in the wider one than in the narrower, that gain counts as part of the crowding here, also for the fragments that take its curve, and so isn't in the printed steps."}, "checks_against_measurements": ["This model missed our pass mark against published processes (70% of each outcome right, and temperatures within 50 K, better than guessing their median and 75% in order). So did an earlier version, whose cases guided its changes. It ran at its own doses, on flat faces, and is fitted to no case, but wasn't built blind to any. Growth counted, self-limited or not, at any temperature that the paper tried, unless one foreign solid stayed favoured. The figures are rev-vdW-DF2's. Its new cases are too few for a pass. Of 6 processes that grew the metal, it grew it in 3, but all of those are just old cases with one more dose. In 6 that grew an oxide or a nitride, it grew no metal, but nothing else either. For 7 precursors, its temperatures of decomposition were a mean 219 K from the published ones (42% of the absolute temperature; +162 K with its sign), or 120 K (23%; +40 K) if their carbon can become graphite, against 85 K for guessing their median. Many of the published ones are only upper bounds, and one is disputed. On the old cases, which are no test of the changes, it grew the metal in 19 of the 24 that did (RPBE in 4, and rev-vdW-DF2 in 2 if every adsorbate crowds every other), and wrongly in 3 of the 11 that didn't. It was off by 78 K (16%; +58 K) in 18 lowest reported temperatures of growth, against 47 K for guessing, and by 267 K (50%; +255 K) in 8 of decomposition, or 126 K (24%; +37 K) with graphite, against 86 K. Temperatures outside 50 to 650 °C count as those ends, and without graphite 9 of the 15 precursors didn't decompose below 650 °C. Most of the processes that grew the metal burn the ligands of Ru, Rh or Ir, and none confirms the model's growth from a chloride, or of a silicide or an aluminide.", "Against the tabulated enthalpies of 26 whole reactions of 12 precursors (halides, carbonyls and RuO₄), for each molecule of precursor, the mean absolute error was 1.57 eV (47% of the mean size) in rev-vdW-DF2, 1.59 (47%) in r²SCAN+rVV10, 1.94 (57%) in optB88-vdW and 1.76 (52%) in RPBE. Every one was too far uphill in every method, so the methods' spread doesn't show this error. VASP repeated three of them in all but RPBE, and was a further 0.05 to 0.36 eV uphill (2% to 13% of the error). In rev-vdW-DF2, 93 differences between them of over 0.3 eV (5.1 on average) were 15% off, and 95% had the right sign. So rev-vdW-DF2 missed our pass mark (0.5 eV and 15%). For 3 that burn two precursors' ligands, the mean absolute error was 5.53 eV (8.9% of the mean size) in rev-vdW-DF2, 4.46 (7.1%) in r²SCAN+rVV10, 5.67 (9.1%) in optB88-vdW and 4.88 (7.8%) in RPBE. So rev-vdW-DF2 missed our pass mark (the same).", "Against 15 barriers of small molecules on Ru, Rh, Ir and NiAl, derived from measurements (three are those of functionals that match molecular beams, one of them RPBE), the mean absolute error was 0.41 eV (46% of the mean size) in rev-vdW-DF2, 0.50 (55%) in r²SCAN+rVV10, 0.35 (39%) in optB88-vdW and 0.16 (18%) in RPBE. On average rev-vdW-DF2 put the 7 from the gas 0.56 eV (77%) too low, the 5 splittings on the surface 0.29 eV (31%) too low and the 3 recombinations 0.28 eV (22%) too high. In rev-vdW-DF2, 29 differences between them of over 0.2 eV (0.87 on average) were 58% off, and 86% had the right sign. So rev-vdW-DF2 missed our pass mark (0.2 eV and 25%, with differences under 50% off and 85% right in sign). RPBE met it. Trends between faces are barely tested. No measured case had a halogen, a precursor or a large ligand, or was on Mo or a silicide.", "Against 9 binding energies of H, O and small molecules on Ru, Rh and Ir, derived from measurements, the mean absolute error was 0.33 eV (29% of the mean size) in rev-vdW-DF2, 0.49 (43%) in r²SCAN+rVV10, 0.33 (29%) in optB88-vdW and 0.29 (25%) in RPBE. In rev-vdW-DF2, all of them were too strong. RPBE's error is mostly that of NH₃ and two alkanes, which it binds too weakly or not at all. In rev-vdW-DF2, 7 differences between them of over 0.2 eV (0.61 on average) were 25% off, and 100% had the right sign. So rev-vdW-DF2 missed our pass mark (0.2 eV and 25%, with differences under 50% off and 85% right in sign). Trends between faces are barely tested. No measured case had a halogen, a precursor or a large ligand, or was on Mo or a compound."], "this_network": {"fragments": 74, "steps": {"with a saddle": 107, "with no saddle on their lowest proposed path": 4, "with an estimated top": 3, "dropped, since a fragment of theirs falls apart by itself": 1}, "layers": 18}, "how_steps_are_given": "Each functional's list is the reaction energy and the barrier (electronic, in eV), and log10 of the rate constant per second at 200, 300 and 400 °C. All are for the bare face, and count from reactants that lie apart, so crowding changes them. A rate is the constant times each reactant's coverage, and a landing's is for one site at its dose's pressure. The bonds and the prefactor are rev-vdW-DF2's, and the prefactor goes with the electronic barrier at 300 °C. The lists of fastest steps rank only scissions, chosen transfers and desorption, and not additions or most other reverse steps, which may be faster.", "cycle": {"simulation": "rev-vdW-DF2's at 300 °C", "outcome": "self-limited growth; a dose converts or removes nearly all of the main solid within reach, so the amounts may depend on that assumed depth", "its last cycle's balance for each Co atom, to two figures, without traces but with side reactions, which an endless supply of gas can make huge": "Co(Me-amd)2(g) + 3.5 SiH3Cl(g) → CoSi2(s) + 0.78 HMe-amd(g) + CH3NCNCH3(g) + 1.5 SiCl2(g) + 0.72 C2H4(g) + 0.44 HCN(g) + 5.5 H2(g) + 0.46 HCl(g)", "route": "One closed route along that cycle's net flows, for one unit of CoSi2. Others run beside it, so its net reaction needn't be the balance.", "net": {"reaction": "Co(Me-amd)2(g) + 4 SiH3Cl(g) → CoSi2(s) + HMe-amd(g) + CH3NCNCH3(g) + 2 SiCl2(g) + 1/2 C2H4(g) + 6 H2(g)", "electronic energy, and free energy at 200, 300 and 400 °C with each gas at 1 bar, in eV": {"rev-vdW-DF2": [1.23, -2.32, -2.99, -3.66], "r²SCAN+rVV10": [2.32, -1.23, -1.9, -2.57], "optB88-vdW": [1.67, -1.89, -2.55, -3.22], "RPBE": [1.31, -2.25, -2.91, -3.58]}, "agreement": "The functionals agree on the sign at 300 °C, where they differ by up to 1.09 eV, or 42% of its mean size.", "by_other_methods": {"about": "Enthalpy at 298 K, partly from measurement. The gases and the solid's free atoms are in each method, in Gaussians, with rev-vdW-DF2's vibrations. The atoms condense by their elements' measured enthalpies of sublimation (CRC Handbook, 2000), and a compound forms from its elements in rev-vdW-DF2. It has no spin–orbit coupling, whose lowering of a heavy atom would put deposition further downhill. No rate or simulation uses it. Against the tabulated enthalpies of 12 reductions of gaseous halides and oxides by H₂, the mean absolute error was 0.46 eV (20% of the mean size) in ωB97M-V, 0.55 (23%) in ωB97M(2) and 0.35 (15%) in CCSD(T). So ωB97M-V missed our pass mark (0.5 eV and 15%). On the 26 reactions by which the slabs' methods were checked, the mean absolute error was 0.72 eV (21% of the mean size) in ωB97M-V, 0.85 (25%) in ωB97M(2) and 0.32 (9.4%) in CCSD(T). On the 3 that burn ligands, the mean absolute error was 1.68 eV (2.7% of the mean size) in ωB97M-V, 1.68 (2.7%) in ωB97M(2) and 0.32 (2.1%) in CCSD(T) (on the 1 that gave a value). No scored case had Rh or Ir. The double hybrid ωB97M(2) can break down on Ni and Co complexes: it gives 4.0 eV for Ni(CO)4 → Ni + 4 CO, over twice CCSD(T)'s 1.9. No scored case had Co.", "enthalpy_at_25_°C_eV": {"ωB97M-V": 1.55, "ωB97M(2)": 1.88}}}, "doses": [{"dose": "Co(Me-amd)2", "sum": "Co(Me-amd)2(g) + Si* → CoSi(s) + HMe-amd(g) + CH3NCNCH3(g) + 1/2 C2H4(g)", "steps": [{"step": "Co(Me-amd)2(g) → Co(Me-amd)2*", "rev-vdW-DF2": [-4.1, 0.0, 3.7, 3.7, 3.7], "r²SCAN+rVV10": [-4.21, 0.0, 3.7, 3.7, 3.7], "optB88-vdW": [-4.09, 0.0, 3.7, 3.7, 3.7], "RPBE": [-1.79, 0.0, 3.7, 3.7, 3.7]}, {"step": "Co(Me-amd)2* → Co(Me-amd)* + Me-amd*", "note": "Its lowest proposed path had no saddle. Any further barrier is the height of a pose on that path over the lowest one.", "rev-vdW-DF2": [-1.07, 0.06, 11.2, 11.4, 11.4], "r²SCAN+rVV10": [-1.19, 0.0, 12.0, 11.9, 11.9], "optB88-vdW": [-1.01, 0.1, 10.8, 11.0, 11.1], "RPBE": [-1.37, 0.08, 11.0, 11.2, 11.3], "log10_prefactor": 11.9}, {"step": "Co(Me-amd)* → Co* + Me-amd*", "note": "Its lowest proposed path had no saddle. Any further barrier is the height of a pose on that path over the lowest one.", "rev-vdW-DF2": [0.31, 0.98, 2.3, 4.2, 5.5], "r²SCAN+rVV10": [-0.07, 0.82, 4.0, 5.5, 6.7], "optB88-vdW": [0.38, 1.0, 2.1, 4.0, 5.4], "RPBE": [0.54, -0.1, 2.2, 3.8], "log10_prefactor": 12.8}, {"step": "Me-amd* → CH3NC(CH2)NCH3* + H*", "rev-vdW-DF2": [0.24, 0.87, 4.7, 6.0, 6.9], "r²SCAN+rVV10": [0.18, 0.85, 4.9, 6.2, 7.1], "optB88-vdW": [0.26, 0.95, 3.8, 5.3, 6.3], "RPBE": [0.51, 1.18, 1.4, 3.2, 4.6], "bonds_at_the_saddle": "C–H 1.53 Å", "log10_prefactor": 13.6}, {"step": "CH3NC(CH2)NCH3* → CH3NCNCH3* + CH2*", "note": "Its lowest proposed path had no saddle. Any further barrier is the height of a pose on that path over the lowest one.", "rev-vdW-DF2": [0.06, 2.3, 4.5, 6.0], "r²SCAN+rVV10": [-0.07, 1.15, 2.9, 5.0, 6.4], "optB88-vdW": [0.13, 1.22, 2.2, 4.4, 5.9], "RPBE": [-0.19, 0.99, 4.6, 6.3, 7.6], "log10_prefactor": 15.1}, {"step": "Me-amd* + H* → HMe-amd*", "rev-vdW-DF2": [0.36, 1.19, 1.2, 3.3, 4.7], "r²SCAN+rVV10": [0.58, 1.32, -0.2, 2.1, 3.8], "optB88-vdW": [0.31, 1.22, 0.9, 3.0, 4.5], "RPBE": [0.05, 1.26, 0.5, 2.7, 4.3], "bonds_at_the_saddle": "N–H 1.47 Å", "log10_prefactor": 13.7}, {"step": "HMe-amd* → HMe-amd(g)", "rev-vdW-DF2": [1.53, 1.53, 2.5, 5.2, 7.0], "r²SCAN+rVV10": [1.74, 1.74, 0.3, 3.4, 5.5], "optB88-vdW": [1.56, 1.56, 2.2, 4.9, 6.8], "RPBE": [0.54, 0.54, 13.0, 13.1, 13.1], "log10_prefactor": 18.7}, {"step": "CH3NCNCH3* → CH3NCNCH3(g)", "rev-vdW-DF2": [2.44, 2.44, -6.4, -2.0, 1.0], "r²SCAN+rVV10": [2.82, 2.82, -10.4, -5.4, -1.8], "optB88-vdW": [2.39, 2.39, -5.9, -1.6, 1.4], "RPBE": [1.29, 1.29, 5.8, 8.1, 9.6], "log10_prefactor": 19.4}, {"step": "2 CH2* → C2H4*", "times": "1/2", "rev-vdW-DF2": [0.01, 0.72, 4.9, 6.3, 7.2], "r²SCAN+rVV10": [0.01, 0.73, 4.8, 6.1, 7.1], "optB88-vdW": [0.08, 0.73, 4.7, 6.1, 7.1], "RPBE": [-0.03, 0.72, 4.8, 6.2, 7.2], "bonds_at_the_saddle": "C–C 2.18 Å", "log10_prefactor": 12.5}, {"step": "C2H4* → C2H4(g)", "times": "1/2", "rev-vdW-DF2": [0.76, 0.76, 9.4, 10.7, 11.6], "r²SCAN+rVV10": [1.09, 1.09, 5.9, 7.8, 9.1], "optB88-vdW": [0.63, 0.63, 10.8, 11.9, 12.6], "RPBE": [0.1, 0.1, 13.0, 13.1, 13.1], "log10_prefactor": 17.4}, {"step": "Co* → Co(s)", "reaction_energy_eV": {"rev-vdW-DF2": 0.24, "r²SCAN+rVV10": 0.29, "optB88-vdW": 0.21, "RPBE": 0.38}}, {"step": "1/2 Co(s) + Si* → 1/2 CoSi2(s)", "times": "2", "reaction_energy_eV": {"rev-vdW-DF2": -0.63, "r²SCAN+rVV10": -0.51, "optB88-vdW": -0.66, "RPBE": -0.47}}, {"step": "CoSi2(s) → CoSi(s) + Si*", "reaction_energy_eV": {"rev-vdW-DF2": 0.13, "r²SCAN+rVV10": 0.12, "optB88-vdW": 0.24, "RPBE": -0.01}}]}, {"dose": "SiH3Cl", "sum": "CoSi(s) + 4 SiH3Cl(g) → CoSi2(s) + 2 SiCl2(g) + 6 H2(g) + Si*", "steps": [{"step": "SiH3Cl(g) → SiH3Cl*", "times": "4", "rev-vdW-DF2": [-0.29, 0.0, 5.0, 5.0, 4.9], "r²SCAN+rVV10": [-0.29, 0.0, 5.0, 5.0, 4.9], "optB88-vdW": [-0.36, 0.0, 5.0, 5.0, 4.9], "RPBE": [0.14, 0.14, 1.0, 1.5, 1.9]}, {"step": "SiH3Cl* → SiH2Cl* + H*", "times": "4", "note": "Its top is the highest of several saddles.", "rev-vdW-DF2": [-1.05, 0.33, 9.4, 10.0, 10.4], "r²SCAN+rVV10": [-1.31, 0.24, 10.4, 10.8, 11.1], "optB88-vdW": [-0.88, 0.39, 8.8, 9.5, 10.0], "RPBE": [-0.82, 0.4, 8.7, 9.4, 9.9], "bonds_at_the_saddle": "Si–H 1.53 Å", "log10_prefactor": 12.9}, {"step": "SiH2Cl* → SiHCl* + H*", "times": "4", "rev-vdW-DF2": [-0.31, 0.2, 10.9, 11.2, 11.5], "r²SCAN+rVV10": [-0.51, 0.07, 12.3, 12.4, 12.5], "optB88-vdW": [-0.22, 0.26, 10.3, 10.7, 11.0], "RPBE": [-0.35, 0.18, 11.1, 11.4, 11.6], "bonds_at_the_saddle": "Si–H 2.10 Å", "log10_prefactor": 13.0}, {"step": "SiHCl* → SiCl* + H*", "times": "2", "rev-vdW-DF2": [-0.13, 0.88, 4.6, 6.2, 7.2], "r²SCAN+rVV10": [-0.38, 0.92, 4.3, 5.9, 7.0], "optB88-vdW": [0.04, 0.96, 3.9, 5.5, 6.7], "RPBE": [-0.29, 0.88, 4.7, 6.2, 7.3], "bonds_at_the_saddle": "Si–H 1.97 Å", "log10_prefactor": 13.9}, {"step": "SiCl* → Cl* + Si*", "times": "2", "rev-vdW-DF2": [0.26, 0.64, 6.3, 7.5, 8.3], "r²SCAN+rVV10": [0.38, 0.96, 2.9, 4.7, 6.0], "optB88-vdW": [0.25, 0.52, 7.6, 8.6, 9.2], "RPBE": [0.49, 0.93, 3.3, 5.0, 6.2], "bonds_at_the_saddle": "Si–Cl 3.12 Å", "log10_prefactor": 13.2}, {"step": "SiHCl* + Cl* → SiHCl2*", "times": "2", "rev-vdW-DF2": [0.01, 0.23, 10.1, 10.5, 10.8], "r²SCAN+rVV10": [0.2, 0.37, 8.5, 9.2, 9.7], "optB88-vdW": [-0.07, 0.18, 10.6, 10.9, 11.2], "RPBE": [-0.02, 0.22, 10.1, 10.6, 10.9], "bonds_at_the_saddle": "Cl–Si 2.71 Å", "log10_prefactor": 12.5}, {"step": "SiHCl2* → SiCl2* + H*", "times": "2", "rev-vdW-DF2": [-0.17, 0.35, 9.0, 9.6, 10.1], "r²SCAN+rVV10": [-0.36, 0.23, 10.3, 10.7, 10.9], "optB88-vdW": [-0.09, 0.4, 8.5, 9.2, 9.7], "RPBE": [-0.21, 0.33, 9.2, 9.8, 10.2], "bonds_at_the_saddle": "Si–H 2.43 Å", "log10_prefactor": 12.7}, {"step": "SiCl2* → SiCl2(g)", "times": "2", "rev-vdW-DF2": [2.25, 2.25, -6.1, -2.1, 0.6], "r²SCAN+rVV10": [2.75, 2.75, -11.4, -6.5, -3.1], "optB88-vdW": [2.19, 2.19, -5.4, -1.5, 1.1], "RPBE": [1.6, 1.6, 0.9, 3.6, 5.5], "log10_prefactor": 17.7}, {"step": "CoSi(s) + Si* → CoSi2(s)", "reaction_energy_eV": {"rev-vdW-DF2": -0.13, "r²SCAN+rVV10": -0.12, "optB88-vdW": -0.24, "RPBE": 0.01}}, {"step": "2 H* → H2*", "times": "6", "rev-vdW-DF2": [0.66, 1.22, 1.5, 3.9, 5.5], "r²SCAN+rVV10": [0.96, 1.37, -0.1, 2.6, 4.4], "optB88-vdW": [0.55, 1.17, 2.0, 4.3, 5.9], "RPBE": [0.55, 1.6, 3.9, 5.6], "bonds_at_the_saddle": "H–H 0.77 Å", "log10_prefactor": 14.6}, {"step": "H2* → H2(g)", "times": "6", "rev-vdW-DF2": [0.05, 0.05, 11.2, 11.2, 11.1], "r²SCAN+rVV10": [0.04, 0.04, 11.3, 11.3, 11.2], "optB88-vdW": [0.06, 0.06, 11.1, 11.1, 11.0], "RPBE": [-0.01, 0.0, 11.9, 11.7, 11.6], "log10_prefactor": 11.6}]}]}, "competing_reactions": {"fastest_steps_of_each_reactant_and_ligand": {"Co(Me-amd)2*": [{"step": "Co(Me-amd)2* → Co(Me-amd)* + Me-amd*", "values": "as above"}, {"step": "Co(Me-amd)2* → Co(CH3NC(CH2)NCH3)(Me-amd)* + H*", "rev-vdW-DF2": [-0.29, 0.68, 6.9, 7.9, 8.5], "r²SCAN+rVV10": [-0.48, 0.56, 8.1, 8.9, 9.4], "optB88-vdW": [-0.22, 0.81, 5.5, 6.7, 7.5], "RPBE": [0.05, 1.05, 2.9, 4.6, 5.7], "bonds_at_the_saddle": "C–H 1.46 Å", "log10_prefactor": 13.8}, {"step": "Co(Me-amd)2* + H* → Co(Me-amd)* + HMe-amd*", "rev-vdW-DF2": [-0.71, 0.78, 5.5, 6.8, 7.8], "r²SCAN+rVV10": [-0.61, 0.87, 4.5, 6.1, 7.1], "optB88-vdW": [-0.7, 0.83, 5.0, 6.4, 7.5], "RPBE": [-1.32, 0.77, 5.6, 6.9, 7.9], "bonds_at_the_saddle": "Co–N 2.16 Å, N–H 1.38 Å", "log10_prefactor": 13.7}, {"step": "Co(Me-amd)2* → Co(Me-amd)2(g)", "rev-vdW-DF2": [4.1, 4.1, -19.4, -12.0, -6.9], "r²SCAN+rVV10": [4.21, 4.21, -20.6, -13.0, -7.7], "optB88-vdW": [4.09, 4.09, -19.3, -11.9, -6.8], "RPBE": [1.79, 1.79, 5.2, 8.3, 10.4], "log10_prefactor": 24.0}], "SiH3Cl*": [{"step": "SiH3Cl* → SiH3Cl(g)", "rev-vdW-DF2": [0.29, 0.29, 12.4, 12.7, 13.0], "r²SCAN+rVV10": [0.29, 0.29, 12.4, 12.7, 12.9], "optB88-vdW": [0.36, 0.36, 11.7, 12.1, 12.4], "RPBE": [-0.14, 0.0, 13.0, 13.1, 13.1], "log10_prefactor": 15.3}, {"step": "SiH3Cl* → SiH2Cl* + H*", "values": "as above"}, {"step": "SiH3Cl* → SiH3* + Cl*", "rev-vdW-DF2": [-0.78, 0.76, 4.1, 5.4, 6.4], "r²SCAN+rVV10": [-1.03, 0.8, 3.6, 5.1, 6.1], "optB88-vdW": [-0.62, 0.83, 3.3, 4.8, 5.8], "RPBE": [-0.46, 1.0, 1.5, 3.3, 4.6], "bonds_at_the_saddle": "Si–Cl 2.31 Å", "log10_prefactor": 12.1}], "Me-amd*": [{"step": "Me-amd* → CH3NC(CH2)NCH3* + H*", "values": "as above"}]}, "the_precursor_alone": {"about": "One dose and purge of the precursor on the clean face at 400 °C, in rev-vdW-DF2's simulation.", "gases_given_off_less_taken_up_per_nm2": {"CH3NCNCH3(g)": 110, "Co(Me-amd)2(g)": -100, "HMe-amd(g)": 90, "C2H4(g)": 56, "H2(g)": 14, "HCN(g)": 6.9, "CH3(g)": 0.45}, "left_on_each_nm2": {"Co*": 3.6}, "one_of_its_routes": "Co(Me-amd)2(g) → Co(s) + HMe-amd(g) + CH3NCNCH3(g) + 1/2 C2H4(g)", "steps": [{"step": "Co(Me-amd)2(g) → Co(Me-amd)2*", "values": "as above"}, {"step": "Co(Me-amd)2* → Co(Me-amd)* + Me-amd*", "values": "as above"}, {"step": "Me-amd* → CH3NC(CH2)NCH3* + H*", "values": "as above"}, {"step": "Co(Me-amd)* + H* → Co* + HMe-amd*", "note": "Its top isn't a converged saddle, but is held where a learned potential's was.", "rev-vdW-DF2": [0.67, 1.03, 0.8, 2.9, 4.4], "r²SCAN+rVV10": [0.51, 0.99, 1.2, 3.2, 4.7], "optB88-vdW": [0.69, 1.04, 0.6, 2.8, 4.3], "RPBE": [0.59, 0.97, 1.4, 3.4, 4.8], "log10_prefactor": 12.0}, {"step": "HMe-amd* → HMe-amd(g)", "values": "as above"}, {"step": "CH3NC(CH2)NCH3* → CH3NCNCH3* + CH2*", "values": "as above"}, {"step": "CH3NCNCH3* → CH3NCNCH3(g)", "values": "as above"}, {"step": "2 CH2* → C2H4*", "times": "1/2", "values": "as above"}, {"step": "C2H4* → C2H4(g)", "times": "1/2", "values": "as above"}, {"step": "Co* → Co(s)", "values": "as above"}]}, "by_thermodynamics": {"about": "Each reactant's most favourable overall reaction by itself or with the film, whatever its rate, among the calculated solids and this network's gases, by rev-vdW-DF2's free energy at 300 °C.", "Co(Me-amd)2": {"reaction": "12 CoSi2(s) + Co(Me-amd)2(g) → Si3N4(s) + 13 CoSi(s) + 8 SiC(s) + 9 H2(g)", "electronic energy, and free energy at 200, 300 and 400 °C with each gas at 1 bar, in eV": {"rev-vdW-DF2": [-10.96, -15.92, -16.57, -17.21], "r²SCAN+rVV10": [-11.09, -16.06, -16.7, -17.34], "optB88-vdW": [-11.5, -16.46, -17.11, -17.75], "RPBE": [-7.06, -12.03, -12.67, -13.31]}, "agreement": "The functionals agree on the sign at 300 °C, where they differ by up to 4.44 eV, or 28% of its mean size."}, "SiH3Cl": {"reaction": "SiH3Cl(g) → 3/4 Si(s) + 1/4 SiCl4(g) + 3/2 H2(g)", "electronic energy, and free energy at 200, 300 and 400 °C with each gas at 1 bar, in eV": {"rev-vdW-DF2": [-0.21, -0.53, -0.59, -0.65], "r²SCAN+rVV10": [-0.18, -0.5, -0.56, -0.62], "optB88-vdW": [-0.17, -0.5, -0.56, -0.62], "RPBE": [-0.01, -0.33, -0.39, -0.45]}, "agreement": "The functionals agree on the sign at 300 °C, where they differ by up to 0.20 eV, or 38% of its mean size."}}, "decomposition_in_the_gas": {"method": "Single points in Gaussian bases in our DFT code, on PBE0-D3(BJ) structures, for the single steps that a search with the learned potential OrbMol-v2 found likeliest. Saddles have transition-state theory's rates, and bonds that break without one a ceiling, from rejoining at every collision. The rates are for 10 Pa of the vapour in 100 Pa of N2, and are forward ones alone, so less is lost where the products rejoin. Surfaces, chains and routes of several steps aren't counted, and can be far faster. Against 5 measured rates of silanes' and aluminium alkyls' eliminations at high pressure, the rates were off by a mean factor of 18.1 in ωB97M-V, 19.8 in PBE0-D3(BJ) and 86.0 in r²SCAN-D4. As free-energy barriers, in ωB97M-V, 8 differences between them of over 0.2 eV (0.68 on average) were 29% off, and 100% had the right sign. So ωB97M-V missed our pass mark (tenfold, with differences under 50% off and 85% right in sign). No transition metal's rate was checked, nor the slowing at low pressure. These rates aren't in the simulation.", "Co(Me-amd)2": {"fastest_at_400_°C": "Co(Me-amd)2 → CoH(Me-amd) + CH3NC(CH3)NCH2", "log10 of a ceiling on the calculated channels' forward rate per second at 200, 300 and 400 °C": {"ωB97M-V": [-8.4, -3.3, 0.2], "PBE0-D3(BJ)": [-9.8, -4.4, -0.7], "r²SCAN-D4": [-8.3, -3.6, -0.1], "ωB97M(2)": [-9.2, -4.0, -0.3]}}, "SiH3Cl": {"fastest_at_400_°C": "SiH3Cl → SiHCl + H2", "log10 of the calculated channels' forward rate per second at 200, 300 and 400 °C": {"ωB97M-V": [-16.1, -11.2, -7.7], "PBE0-D3(BJ)": [-14.9, -10.2, -6.9], "r²SCAN-D4": [-14.4, -9.8, -6.6], "ωB97M(2)": [-17.2, -12.1, -8.5], "CCSD(T)": [-16.5, -11.5, -8.0]}}}}, "simulated_growth": {"about": "Simulated every 25 °C. Growth is the metal's atoms a nm² in the last cycle, and counts from 0.15. It's unlimited, as in chemical vapour deposition, if it's over 30 or if a dose of the precursor by itself still deposits over a quarter as much after 200 to 1,900 s of it, on the shared steps, which lack any traps or routes that this cycle's add. That deposit may then still be changing, by tenfold or more. What one reactant deposits otherwise is named at about that share, and etching is a net loss of the metal. Such rates assume an endless supply of gas. Self-limited growth needn't be saturated, since the cycle may clear the residues that stop a reactant by itself. A window is where growth is self-limited, the metal's share of the deposit is within 9 at.% of the film's, the precursor doesn't go on depositing with its residues, and no foreign solid is named. One is named only if it's favoured at the end of every dose (in unlimited growth, of the precursor's), among the elements and the incomplete set of compounds, nearly all binary, that were calculated. The face also has to hold over one atom a nm² of each of its foreign elements, even if only in whole ligands, so a solid may be favoured within a window too. Of several, the one that gains most for each of its atoms is named, though another may be more stable. Where the cycles swing, and no solid passes that test in all of them, one that passes it in over half of them is named. Wherever growth passed those tests as self-limited, up to five cycles were also run with the precursor's dose 100 times as long, and likewise with that of any co-reactant with Al or Zn. The precursor's part of a deposit is its metal, and that co-reactant's is all the rest. Unless that part was then under 4.5 atoms a nm², or under 7.5 times the usual growth, whole runs followed with the dose 10 and 100 times as long, and one that swings gives its mean. A rise from one length to the next is steep if each usual dose's length adds over 0.15 atoms a nm², and over a quarter of the usual growth. Growth doesn't count as self-limited where that part passes 45 atoms a nm² (80 for the precursor on a metal, with a co-reactant of Si or B, or with one of Al or Zn where the precursor alone deposits under 0.15) with or after a steep rise, even if it then levels off. Where the hundredfold dose gave under 45, but over 13.5 and over 22.5 times the usual growth, a dose 1,000 times as long was run too, which counts only if its own rise is steep. All those runs start from the clean face, which a longer dose can poison sooner, so a rise can be missed. The amounts are given up to 400 °C, and not for the further runs. All four functionals put every checked deposition from a halide, a carbonyl or RuO4 too far uphill, by about half of its enthalpy's mean size, so a lack of growth, or etching, may be false even where they agree.", "doubt": "Any metal from the precursor by itself grows at this compound face's rates, though it would soon cover the face, so such growth may be false. As the precursor lands, a ligand already lets go of much of its hold on the metal, so its binding includes that, and its first barriers aren't those of the whole molecule. Whether a search finds such a form is partly chance, and can make similar precursors' binding differ by over 2 eV. The precursor's carbon has no sink in the model's main runs, so any that stays shuts the face, and limits the growth by assumption. A lack of deposition by the precursor alone, or a window's upper end, is therefore no sign that it's stable. In the other limit, if its carbon can also become graphite with no barrier, which may be too easy, the precursor alone first goes on depositing at 250 °C in rev-vdW-DF2. Only bare C atoms and chains become graphite, so any other fragments can jam the face, and delay that by over 100 K. CoCl2 leaves as fast as its vapour pressure in the model allows at 275 to 350 °C in r²SCAN+rVV10. That rate is an upper bound, and the pressure can be several powers of ten off, so any etching, onset or end of growth there is unsure. Each functional takes free Co(Me-amd)2 at its own lowest spin, with 1 unpaired electron in rev-vdW-DF2, but 3 in r²SCAN+rVV10. On the face they all began from rev-vdW-DF2's spin, so one that favours another may bind it too weakly, by up to several tenths of an eV. At 225 °C in optB88-vdW the cycles don't settle, but swing, and their mean is given. Such swings need the model's uniform layer, and may not be real. In rev-vdW-DF2 at 225 to 400 °C a dose converts or removes nearly all of the main solid in the one layer within reach, so with a deeper reach it might go on. Near or below the simulated amounts of Cl*, DFT's layers rebuild the face or react, so their saturation is unsure, and a real face may go on reacting. Whether rev-vdW-DF2 has a window rests on which adsorbates are assumed to crowd each other.", "rev-vdW-DF2": {"outcomes": {"50 °C": "no growth of CoSi2", "75 to 125 °C": "no growth of CoSi2, with solid C favoured", "150 to 200 °C": "self-limited growth, off the film's composition, with solid C favoured", "225 to 275 °C": "self-limited growth, with solid C favoured; a dose converts or removes nearly all of the main solid within reach, so the amounts may depend on that assumed depth", "300 °C": "self-limited growth; a dose converts or removes nearly all of the main solid within reach, so the amounts may depend on that assumed depth", "325 to 425 °C": "unlimited growth, with solid C favoured; a dose converts or removes nearly all of the main solid within reach, so the amounts may depend on that assumed depth", "450 to 550 °C": "unlimited growth, with solid C favoured", "575 to 650 °C": "unlimited growth, off the film's composition, with solid C favoured"}, "°C": [100, 150, 200, 250, 300, 350, 400], "Co in a cycle": [0, 0.33, 4.5, 15, 27, 52, 130], "Si in a cycle": [0, 0.33, 5.0, 30, 54, 100, 250], "Co from the precursor alone, with no sink for its carbon": [0, 0, 0.029, 0.15, 2.5, 12, 87], "Co from the precursor alone, if its residues can form solids, and its carbon graphite, with no barrier": [0, 0, 0.029, 0.15, 2.5, 12, 87], "C left in broken ligands by its first dose": [17, 13, 15, 17, 0.25, 0.011, 0.017], "at_125_°C_where_the_cycles_give_no_growth": {"left_on_each_nm2": {"Cl*": 3.5, "Co(Me-amd)*": 3.0, "SiN(C(CH3)(NCH3))(CH3)*": 1.8, "H*": 0.58}, "most_limiting_step": "SiH3Cl* → SiH2Cl* + H*, in the dose and purge of SiH3Cl. Its barrier on the bare face is 0.33 eV. Made ten times faster both ways, it raises the growth a few cycles later from 0.076 to 0.4, the most of 18 tried that pile up no residue. Over the last 20 of 200 more cycles the mean growth is 0.43 with that haste, and 0.076 without."}}, "r²SCAN+rVV10": {"outcomes": {"50 °C": "no growth of CoSi2", "75 to 150 °C": "no growth of CoSi2, with solid C favoured", "175 to 650 °C": "unlimited growth, off the film's composition, with solid C favoured"}, "°C": [100, 150, 200, 250, 300, 350, 400], "Co in a cycle": [0, 0.077, 2.1, 9.8, 97, 740, 4600], "Si in a cycle": [0, 0.02, 0.44, 2.4, 12, 60, 200], "Co from the precursor alone, with no sink for its carbon": [0, 0.029, 2.1, 9.8, 98, 750, 4600], "Co from the precursor alone, if its residues can form solids, and its carbon graphite, with no barrier": [0, 0.029, 2.1, 9.8, 98, 750, 4600], "C left in broken ligands by its first dose": [18, 14, 22, 21, 13, 8.4, 2.2], "at_150_°C_where_the_cycles_give_no_growth": {"left_on_each_nm2": {"SiN(C(CH3)(NCH3))(CH3)*": 3.1, "Co(Me-amd)*": 3.1, "Co*": 2.1, "H*": 0.54}, "most_limiting_step": "SiH3Cl* → SiH2Cl* + H*, in the dose and purge of SiH3Cl. Its barrier on the bare face is 0.24 eV. Made ten times faster both ways, it raises the growth a few cycles later from 0.074 to 0.28, the most of 14 tried that pile up no residue. Over the last 20 of 200 more cycles the mean growth is 0.31 with that haste, and 0.067 without."}}, "optB88-vdW": {"outcomes": {"50 °C": "no growth of CoSi2", "75 to 125 °C": "no growth of CoSi2, with solid C favoured", "150 to 175 °C": "self-limited growth, off the film's composition, with solid C favoured", "200 to 275 °C": "self-limited growth, with solid C favoured; a dose converts or removes nearly all of the main solid within reach, so the amounts may depend on that assumed depth", "300 °C": "self-limited growth; a dose converts or removes nearly all of the main solid within reach, so the amounts may depend on that assumed depth", "325 to 475 °C": "unlimited growth, with solid C favoured; a dose converts or removes nearly all of the main solid within reach, so the amounts may depend on that assumed depth", "500 to 650 °C": "unlimited growth, with solid C favoured"}, "°C": [100, 150, 200, 250, 300, 350, 400], "Co in a cycle": [0, 0.66, 5.3, 22, 25, 46, 66], "Si in a cycle": [0, 0.66, 9.9, 44, 49, 91, 130], "Co from the precursor alone, with no sink for its carbon": [0, 0, 0.01, 0.029, 1.1, 4.2, 23], "Co from the precursor alone, if its residues can form solids, and its carbon graphite, with no barrier": [0, 0, 0.01, 0.029, 1.1, 4.2, 23], "still_changing_in_the_last_cycle": "50 and 125 °C", "where_the_layer_swings_from_cycle_to_cycle_so_that_the_last_ones'_mean_is_given": "225 °C", "C left in broken ligands by its first dose": [14, 14, 15, 14, 1.4, 0.0091, 0.017], "at_125_°C_where_the_cycles_give_no_growth": {"left_on_each_nm2": {"Co(Me-amd)*": 3.0, "SiN(C(CH3)(NCH3))(CH3)*": 2.7, "Cl*": 1.3, "H*": 0.58}, "most_limiting_step": "SiH3Cl* → SiH2Cl* + H*, in the dose and purge of SiH3Cl. Its barrier on the bare face is 0.39 eV. Made ten times faster both ways, it raises the growth a few cycles later from 0.089 to 0.69, the most of 12 tried that pile up no residue. Over the last 20 of 200 more cycles the mean growth is 0.69 with that haste, and 0.11 without."}}, "RPBE": {"outcomes": {"50 to 75 °C": "no growth of CoSi2", "100 to 275 °C": "no growth of CoSi2, with solid C favoured", "300 to 325 °C": "self-limited growth, off the film's composition, with solid C favoured", "350 to 550 °C": "self-limited growth, off the film's composition", "575 °C": "self-limited growth, off the film's composition; a dose converts or removes nearly all of the main solid within reach, so the amounts may depend on that assumed depth; the precursor by itself deposits more if its residues can form Co3C (which is unstable to its elements at 300 °C, and so stands for an impure film)", "600 to 650 °C": "unlimited growth, off the film's composition, with solid C favoured; a dose converts or removes nearly all of the main solid within reach, so the amounts may depend on that assumed depth; the precursor by itself deposits more if its residues can form Co3C (which is unstable to its elements at 300 °C, and so stands for an impure film)"}, "°C": [100, 150, 200, 250, 300, 350, 400], "Co in a cycle": [0, 0, 0, 0.02, 0.2, 1.9, 3.3], "Si in a cycle": [0, 0, 0, 0.019, 0.097, 1.9, 3.3], "Co from the precursor alone, with no sink for its carbon": [0, 0, 0, 0, 0, 0, 0.013], "Co from the precursor alone, if its residues can form solids, and its carbon graphite, with no barrier": [0, 0, 0, 0, 0, 0, 0.019], "C left in broken ligands by its first dose": [12, 12, 13, 12, 12, 0.32, 0], "at_275_°C_where_the_cycles_give_no_growth": {"left_on_each_nm2": {"Co(Me-amd)*": 2.9, "Co*": 2.8, "CoCl*": 1.7, "SiN(C(CH3)(NCH3))(CH3)*": 1.7}, "most_limiting_step": "SiH3Cl* → SiH2Cl* + H*, in the dose and purge of SiH3Cl. Its barrier on the bare face is 0.40 eV. Made ten times faster both ways, it raises the growth a few cycles later from 0.068 to 0.53, the most of 14 tried that pile up no residue. Over the last 20 of 200 more cycles the mean growth is 0.54 with that haste, and 0.081 without."}}, "rev-vdW-DF2, if every adsorbate crowds every other": {"50 to 100 °C": "no growth of CoSi2", "125 to 200 °C": "no growth of CoSi2, with solid C favoured", "225 to 275 °C": "self-limited growth, off the film's composition, with solid C favoured", "300 °C": "no growth of CoSi2, with solid Si3N4 favoured", "325 to 550 °C": "no growth of CoSi2", "575 to 650 °C": "unlimited growth, off the film's composition, with solid C favoured"}, "rev-vdW-DF2, if a metal atom can join or leave the film with one halogen, as at a kink": {"50 °C": "no growth of CoSi2", "75 to 125 °C": "no growth of CoSi2, with solid C favoured", "150 to 200 °C": "self-limited growth, off the film's composition, with solid C favoured", "225 to 275 °C": "self-limited growth, with solid C favoured; a dose converts or removes nearly all of the main solid within reach, so the amounts may depend on that assumed depth", "300 °C": "self-limited growth; a dose converts or removes nearly all of the main solid within reach, so the amounts may depend on that assumed depth", "325 to 425 °C": "unlimited growth, with solid C favoured; a dose converts or removes nearly all of the main solid within reach, so the amounts may depend on that assumed depth", "450 to 550 °C": "unlimited growth, with solid C favoured", "575 to 650 °C": "unlimited growth, off the film's composition, with solid C favoured"}}, "one_simulated_cycle": {"about": "Cycle 21 of rev-vdW-DF2's simulation at 300 °C, on each nm². Only the largest amounts are given.", "doses": [{"dose": "Co(Me-amd)2", "gases_given_off_less_taken_up": {"CH3NCNCH3(g)": 27, "Co(Me-amd)2(g)": -27, "HMe-amd(g)": 21, "C2H4(g)": 19, "H2(g)": 12, "HCN(g)": 12, "CH4(g)": 0.038}, "left_after_its_purge": {"Co*": 1.8}, "change_in_solids": {"CoSi(s)": 22, "CoSi2(s)": -5.0, "Co2Si(s)": 4.2}}, {"dose": "SiH3Cl", "gases_given_off_less_taken_up": {"H2(g)": 140, "SiH3Cl(g)": -96, "SiCl2(g)": 42, "HCl(g)": 12, "HCN(g)": 0.13, "C2H4(g)": 0.053}, "left_after_its_purge": {"Si*": 16}, "change_in_solids": {"CoSi2(s)": 32, "CoSi(s)": -22, "Co2Si(s)": -4.2}}]}, "simulated_window_up_to_400_°C": {"rev-vdW-DF2": "300 °C", "r²SCAN+rVV10": "none", "optB88-vdW": "300 °C", "RPBE": "none", "agreement": "The functionals disagree on whether there is one.", "rev-vdW-DF2, if every adsorbate crowds every other": "none", "rev-vdW-DF2, if a metal atom can join or leave the film with one halogen, as at a kink": "300 °C", "what the precursor's own deposition leaves of each window if its carbon can also become graphite with no barrier": {"rev-vdW-DF2": "300 °C", "optB88-vdW": "300 °C"}, "caveat": "Within rev-vdW-DF2's window, a long dose of the precursor by itself favours solid C. It might go on decomposing on that solid, which the model can't show, so a real window may end far lower.", "solids_within_a_cycle": "At 300 °C rev-vdW-DF2 favours solid C after Co(Me-amd)2, by 1.13 eV an atom. The model keeps such atoms on top, for another dose to remove, so a real film may be less pure, or that solid.", "self-limited growth, without the window's other conditions": {"rev-vdW-DF2": "150 to 300 °C", "r²SCAN+rVV10": "none", "optB88-vdW": "150 to 300 °C", "RPBE": "300 to 400 °C"}}}